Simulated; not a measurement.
{"formula": "Ti3C2S", "space_group": "P6_3/mmc", "property": "orbital make-up of the electronic states", "method": {"name": "r²SCAN, with Löwdin's projections of the states", "program": "our DFT code", "known_error": "In our tests on 61 crystals, our DFT code and VASP agreed within 0.05 eV on a centre and 1 point on a share nine times in ten, but another choice of orbitals often changes a share by 10 to 60% of itself, and typically moves a centre by 0.1 eV, or by 0.3 for an early metal's d and 0.7 for a metal's p."}, "notes": ["Our DFT code projects the states on free atoms' orbitals, made orthogonal by Löwdin's method, and our own script averages over energy, so counts and shares are approximate.", "A shell's centre is the mean energy of the middle 80% of its filled states, over all its element's atoms, and its marks are the means around their 10% and 90% points. Its count includes its share of the bonds, so a formally empty shell has one too.", "Energies are from the Fermi level, and states are counted down to −17 eV. A shell may have gaps between its marks, so its centre is a mean and needn't be a level. Weight in a distant band can pull a mark far out, and the centre too.", "Densities of states are of both spins, and are converged to about 5%, except beside narrow peaks and in dips. Those at the Fermi level are averaged over about 0.1 eV, so beside a steep edge they take in its tail.", "The rest of the states lies in shells that aren't named, such as most elements' outer s, or in no orbital, as between the atoms. Most metals' empty p shells aren't projected on, so their neighbours' counts and shares take in part of that weight."], "structure": {"cell": {"a": 3.165, "c": 16.159}, "sites": [["Ti", "2a", 0, 0, 0], ["Ti", "4f", "1/3", "2/3", 0.1433], ["C", "4f", "1/3", "2/3", 0.5781], ["S", "2b", 0, 0, 0.25]], "relaxed_in": "r²SCAN", "starting_structure": "a calculated one from the Open Quantum Materials Database"}, "values": {"filled_shells": {"Ti 3d": {"electrons_per_atom": 2.8, "centre_eV": -3.38, "lower_mark_eV": -8.4, "upper_mark_eV": -0.7}, "C 2p": {"electrons_per_atom": 3.4, "centre_eV": -3.6, "lower_mark_eV": -5.3, "upper_mark_eV": -2.4}, "S 3p": {"electrons_per_atom": 4.7, "centre_eV": -5.17, "lower_mark_eV": -7.0, "upper_mark_eV": -2.7}}, "states_at_the_fermi_level_per_eV_per_atom": 0.22, "mean_states_per_eV_per_atom_in_ranges_from_the_fermi_level": {"−1.5 to 0 eV": 0.22, "−0.3 to 0 eV": 0.21, "0 to 0.3 eV": 0.26, "0 to 1.5 eV": 0.55}, "shares_at_the_fermi_level_percent": {"Ti 3d": 91, "C 2p": 4, "S 3p": 2, "the rest": 3}, "states_at_the_fermi_level_per_eV_per_atom_of_its_element": {"Ti 3d": 0.39, "C 2p": 0.025, "S 3p": 0.024}}, "ground_state": {"method": "r²SCAN", "program": "our DFT code", "energy_above_hull_meV_per_atom": 0, "magnetic_order": "none"}, "notes_on_the_results": {"notes": ["Within 1.5 eV of the Fermi level the density of states, per eV and atom and averaged over about 0.1 eV, is highest (0.89) at the upper end of that range. Within 1.5 eV of the Fermi level it is lowest (0.16) at −1.40 eV."]}, "run_times": {"this_property": ["Our DFT code, r²SCAN single point with density of states (12 atoms, 507 k-points, 2,304-point k-mesh for the density of states): 11 s on 16 vCPUs (AMD EPYC)."]}}